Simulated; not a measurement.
{"formula": "YbMn2As2", "space_group": "P-3m1", "property": "band gap", "method": {"name": "HSE06, without phonons or spin–orbit coupling", "program": "dft", "known_error": "We have no test on such magnets, and in our tests on 44 magnetic insulators of 3d metals HSE06 missed the measured gap by 0.7 eV on average."}, "notes": ["HSE06 can hold up moments and open a false gap in a compound that is really a metal, as many with one d electron or a mixed valence are.", "HSE06 with spin–orbit coupling isn't set up here for magnets.", "Spin–orbit coupling, which is left out, may change this gap.", "The remaining notes are on the crystal's structure and ground state.", "r²SCAN binds trivalent Yb too weakly, by about 0.6 eV for each Yb atom beyond its usual error, and divalent YbCl₂ by 0.4, in our tests against measurement.", "r²SCAN can give a metal moments that are too large, or that the real one lacks, and can choose the wrong order.", "r²SCAN's large moments on Mn made several metals' volumes over 5% too large in our tests."], "caution": "The crystal's structure or ground state is in some doubt; see the notes after the results.", "structure": {"cell": {"a": 4.192, "c": 6.803}, "sites": [["Yb", "1a", 0, 0, 0], ["Mn", "2d", "1/3", "2/3", 0.3773], ["As", "2d", "1/3", "2/3", 0.748]], "relaxed_in": "r²SCAN", "starting_structure": "a measured one from the Crystallography Open Database"}, "values": {"band_gap_eV": 0.65, "gap_type": "indirect", "valence_top_at": "Γ", "conduction_bottom_at": "M", "least_direct_gap_eV": 1.48, "least_direct_gap_at": "M", "band_gap_with_spin_orbit_eV": null}, "ground_state": {"method": "r²SCAN", "program": "dft", "energy_above_hull_meV_per_atom": 0, "band_gap_eV": 0.0, "band_gap_with_spin_orbit_eV": 0.0, "magnetic_order": "antiferromagnetic"}, "notes_on_the_results": {"notes": ["The structure was relaxed as a metal's, since r²SCAN leaves it no gap.", "The remaining notes are on the crystal's structure and ground state.", "r²SCAN puts ytterbium's filled 4f states too high, which often closes a gap. In that functional the crystal's electrons nearly fill whole bands, so the real one may well be a semiconductor.", "Spin–orbit coupling takes the ground state's density of states at the Fermi level from 0.16 to 0.91 per eV per atom. So large a change may come from a sharp peak, and is then unreliable."]}, "run_times": {"this_property": ["HSE06 single point with band energies (5 atoms, 196 k-points, bands at 8 k-points, spin-polarised): 3.6 min on 16 vCPUs (AMD EPYC).", "HSE06 single point (5 atoms, 196 k-points, spin-polarised): 66 s on 16 vCPUs (AMD EPYC).", "Together these used 75 vCPU-minutes."]}}